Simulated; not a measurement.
{"film": "amorphous In–Ga–Zn oxide (In:Ga:Zn = 2:3:1)", "defect": "one added H", "method": "Plane-wave PAW DFT in VASP 6.6.1, with the potentials In_d, Ga_d_GW, Zn, O and H, at 450 eV, in a periodic amorphous cell of about 72 metal atoms, made self-consistent at the one k-point (¼, ¼, ¼). Each run begins with a rough one in PBEsol, which in a charged cell gives a BRMIX warning, as it starts from neutral atoms. Every run is a single point at a structure that r²SCAN relaxed in our DFT code, in a cell that a learned potential had quenched. A defect's structure is a minimum from a search about one site. It needn't be the lowest there, nor its charge the stable one. The cell has one defect for about 100 O, and a uniform background cancels any charge. Its O are matched to the perfect film's by the least movement, which also names any vacant site, and a distance from the defect is from the nearest of that site and its H. r²SCAN and LAK are meta-GGAs, and HSE06 is a screened hybrid. A shift is a core electron's binding energy, as XPS sees it, less its element's mean in the perfect cell. An initial-state shift has no hole, and is that of the depth of r²SCAN's 1s level, for the metals too. A shift with the hole comes from the cost in total energy of taking an electron from one atom's O 1s, In 3d, Ga 2p or Zn 2p shell and out of the cell, while the valence electrons relax, without spin, and the atoms and the other core electrons are held. That cost less the 1s level's depth is set against its mean over eight O, or two atoms of that metal, drawn at random from the perfect cell, and the difference is added to the initial-state shift. A defect's cell is aligned with the perfect one on the levels of the half of the atoms that lie furthest from the defect. The atoms described are any hydroxyl's O, the nearest metal to any H on metal and, where electrons are trapped, the nearby metal or pair of metals whose spheres gain most s electrons in r²SCAN. Beside an H, those must also match the metals that hold the electrons in our DFT code. If that leaves no O or no metal, the most changed one is added, which is that within 4 Å whose 1s level the defect moves most, up or down. In, Ga and Zn count as bonded to O within 2.65, 2.35 and 2.5 Å, and to H within 2.45, 2.2 and 2.25, and H to O within 1.3.", "film's_making": "The film is modelled by 8 cubic, periodic and stoichiometric cells of 174 atoms, with no surface and no hydrogen of their own. A learned potential cooled each from a melt, at 10 K/ps from 1,900 to 700 K, at no pressure. r²SCAN relaxed the cells to zero pressure, though a cube keeps a shear stress of about 1 GPa, and aged them: it put a vacancy (neutral, and +2) or a proton at each O, or a hydride beside each metal atom, relaxed, undid that and relaxed again, and kept any form that was over 0.04 eV lower with no O–O or metal–metal bond. A wider search can still find lower ones. A sputtered or ALD film isn't made so, and its structure may differ.", "known_errors": "An initial-state shift can have the wrong sign beside a defect: in our first 450 or so defects, r²SCAN's hole added 0.4 to 1.0 eV at a hydroxyl, and took 0.3 to 1.0 eV from a metal with trapped electrons, 0.2 ± 0.1 from a hydride's metal and 0.1 ± 0.2 from an O beside a vacancy. Beside a charged defect that was alone, with no free carriers, the shifts would be roughly 0.2 eV higher for each positive charge and lower for each negative one, which can be 100% of them, and that isn't added. The few drawn atoms leave the zero of the shifts with a hole unsure by about 0.04 eV, or 8% of a shift of 0.5 eV. In five defects' cells, a cutoff of 600 eV or four k-points moved r²SCAN's shifts by at most 0.01 eV, or 2% of their mean size. Between gases, such shifts were within about 5% of those of PySCF with all electrons, though each metal had only two or three gases. No larger cell was tried, and no second code has repeated a film.", "lab_check": "Against hydroxyls' measured O 1s shifts in eight crystalline hydroxides and oxyhydroxides, r²SCAN's were 14% (0.16 eV) off on average, mostly too small, which passes our bar of 25%. LAK's and HSE06's were 12% off. In amorphous InGaZnO₄, ZnGa₂O₄ and ZnAl₂O₄, seven separations of O 1s from a metal's line, less the same in that metal's own oxide, were 92% (0.23 eV) off in r²SCAN, which misses that bar, though the sources themselves scatter by 0.1 to 0.3 eV. The shifts of metal–metal bonds in GaSe and InSe had the right sign and were 33% too small, but are too few for a test. No shift at a vacancy or a hydride was checked.", "series": "XPS shifts: added H atoms in amorphous In–Ga–Zn oxide (In:Ga:Zn = 2:3:1)", "cell": {"name": "cell 2, site 132", "atoms_with_no_defect": "In24 Ga36 Zn12 O102", "side_Å": 12.98, "film's_density_g/cm³": 5.81}, "charge": "+1", "hydrogen_is": "a hydroxyl", "atoms_within_4_Å_of_the_defect_or_described_below,_by_their_numbers_in_this_cell,_xyz_in_Å": "H 174: 0.00 0.00 0.00; O 101: 0.09 0.82 -0.57; O 81: -0.55 -1.25 1.02; Ga 56: -0.70 0.47 -2.20; O 97: 2.53 -0.22 0.36; In 3: -0.41 2.50 0.77; O 134: 0.59 1.29 2.34; O 168: -2.13 1.24 1.37; O 132: -2.36 -0.18 -1.72; In 2: -1.08 -0.03 2.74; Zn 64: -3.01 -0.08 0.17; Ga 34: 2.28 0.70 1.93; Ga 51: 0.41 -2.63 1.73; O 162: 0.01 -0.81 -3.33; O 144: 1.63 -2.69 -1.42; Zn 71: -2.02 -2.91 0.20; O 150: 2.57 0.66 -2.52; In 4: 1.97 -1.29 -2.89; Ga 43: 3.57 0.60 -0.92; O 74: -0.35 2.01 -3.18; O 170: -1.30 3.54 -0.79; In 23: 3.22 -2.29 -0.08", "about_this_form": ["The film doesn't go back once this defect is undone, so its changes include a lasting rearrangement."], "atoms": [{"line": "O 1s of atom 101", "is": "a hydroxyl's O", "neighbours_(and_how_many_O_each_metal_has)": "Ga at 1.85 Å (4 O), In at 2.21 Å (6 O); H at 1.000 Å", "from_the_defect_Å": 1.0, "in_the_perfect_film": "Ga at 1.79 Å (4 O), In at 2.06 Å (6 O)", "moved_from_there_Å": 0.23, "initial-state_shift_in_r²SCAN_eV": 0.36, "of_which_the_change_from_the_perfect_film_eV": 1.46, "shift_with_the_hole_eV": {"r²SCAN": 1.06, "LAK": 1.18, "HSE06": 1.07}}, {"line": "In 3d of atom 3", "is": "the most changed metal within 4 Å", "neighbours": "O at 2.08, 2.16, 2.21, 2.21, 2.22 and 2.22 Å; nearest metal In at 3.28 Å", "from_the_defect_Å": 2.65, "in_the_perfect_film": "O at 2.06, 2.09, 2.17, 2.21, 2.22 and 2.31 Å; nearest metal Ga at 3.26 Å", "moved_from_there_Å": 0.08, "initial-state_shift_in_r²SCAN_eV": -0.25, "of_which_the_change_from_the_perfect_film_eV": 0.44, "shift_with_the_hole_eV": {"r²SCAN": -0.21, "LAK": -0.21, "HSE06": -0.2}}], "other_atoms_within_4_Å": {"columns": "the atom (and its neighbours), its distance from the defect in Å, its initial-state shift in r²SCAN, and the change in that from the perfect film, in eV", "rows": ["O 81 (InGaZn, was InGa2) 1.71 -0.38 -0.47", "Ga 56 (4 O) 2.35 0.22 0.36", "O 97 (InGa2) 2.56 0.03 0.00", "O 134 (In2Ga2) 2.74 0.30 -0.01", "O 168 (In2GaZn) 2.82 0.05 -0.19", "O 132 (InGaZn) 2.93 0.20 0.06", "In 2 (5 O) 2.94 -0.01 -0.26", "Zn 64 (4 O) 3.02 -0.25 -0.09", "Ga 34 (4 O) 3.07 -0.07 0.07", "Ga 51 (4 O) 3.17 0.16 -0.13", "O 162 (InGa2) 3.42 0.41 0.11", "O 144 (In3) 3.46 0.00 0.09", "Zn 71 (5 O, was 4 O) 3.55 -0.13 -0.26", "O 150 (InGa2) 3.66 0.70 0.13", "In 4 (4 O) 3.73 0.49 0.07", "Ga 43 (4 O) 3.73 0.01 0.04", "O 74 (Ga3) 3.78 0.23 0.27", "O 170 (In2Ga) 3.86 -0.37 0.04", "In 23 (5 O) 3.95 0.59 0.14"]}, "initial-state_shifts_in_r²SCAN_of_the_cell's_101_O_other_than_a_hydroxyl's": {"mean_change_from_the_perfect_film_of_the_10_within_4_Å_eV": 0.0, "greatest_eV": {"here": 1.06, "at_the_same_sites_in_the_perfect_film": 1.0}, "number_over_+0.8_eV": {"here": 2, "at_the_same_sites_in_the_perfect_film": 1}}, "rough_addition_to_the_shifts_beside_the_defect_if_it_were_alone,_with_no_background_or_free_carriers,_as_a_point_charge_in_the_film's_calculated_static_permittivity_eV": 0.2, "mean_seconds_for_one_hole_on_16_vCPUs,_with_the_last_two_starting_from_r²SCAN's_orbitals": {"the start in PBEsol": 366, "r²SCAN": 564, "LAK": 736, "HSE06": 3126}, "run_times": ["r²SCAN ground state, with core levels and field gradients, in VASP, 2 runs (174 to 175 atoms): 697 to 900 s each on 16 vCPUs (AMD EPYC).", "single points with a core hole in r²SCAN, then LAK, then HSE06, in VASP, 2 runs (175 atoms): 4,365 to 5,220 s each on 16 vCPUs (AMD EPYC, Intel Xeon).", "LAK ground state, with core levels and field gradients, in VASP (175 atoms): 578 s on 16 vCPUs (AMD EPYC).", "HSE06 ground state, with core levels and field gradients, in VASP (175 atoms): 2,504 s on 16 vCPUs (AMD EPYC)."]}